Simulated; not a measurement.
{"series": "Interstitials at the Lomer edge dislocation (As core) in GaAs", "what_changes": "the defect", "about": "These values are gathered from the members' own records, and the series may have further members that aren't given here. A pair of members is compared in the methods that have both. The methods disagree on it if two put it in opposite orders, each by more than any stated margin, and it's otherwise too close to tell if one is within that margin. Signs are counted likewise. A percentage is null where the mean size is within the margin. Agreement between methods doesn't show that they're right.", "quantities": [{"quantity": "the binding energy at the best place found, with the Fermi level at mid-gap unless a note says otherwise, in eV (positive for attraction)", "methods_and_checks": ["Plane-wave PAW DFT, on periodic arrays of dislocations 1 to 4 nm apart. r²SCAN relaxed the structures, and the other methods are single points. This kind of calculation missed its small check against measurements. In Si, r²SCAN binds neutral O 44% and neutral B 90% more strongly than measured, and neutral Au 53% more weakly, though measurements average over sites. A weaker check of sites, mostly against images of nitride alloys, passed with 9 of 10: in eight cases in GaN, AlN and diamond (four from one experiment) r²SCAN puts the solute on the observed side of the core, as its size alone would, and in GaN it picks the dislocation that gathers more Al, but not the one that gathers more Mg. Binding energies in other hosts, and the charge levels, are unchecked."], "members": [{"member": "H", "note": "Its charge is −1 at the core and +1 in the perfect crystal. Its Fermi level is 47% of the way up the gap. In r²SCAN the clean cell would itself take up charge at that Fermi level, so the neutral line isn't the true reference there. Its record lists other doubts.", "r²SCAN": 0.93, "HSE06": 0.86, "dielectric-dependent r²SCAN hybrid": 0.94}, {"member": "Li", "note": "Its charge is +1 at the core and +1 in the perfect crystal. Its Fermi level is 47% of the way up the gap. In r²SCAN the clean cell would itself take up charge at that Fermi level, so the neutral line isn't the true reference there. Its record lists other doubts.", "r²SCAN": -0.01, "HSE06": -0.02, "dielectric-dependent r²SCAN hybrid": -0.02}, {"member": "Be", "note": "Its charge is 0 at the core and +2 in the perfect crystal. Its Fermi level is 47% of the way up the gap. In r²SCAN the clean cell would itself take up charge at that Fermi level, so the neutral line isn't the true reference there. Its record lists other doubts.", "r²SCAN": 0.89, "HSE06": 0.85, "dielectric-dependent r²SCAN hybrid": 0.9}, {"member": "O", "note": "Its charge is −2 at the core and 0 in the perfect crystal. Its Fermi level is 47% of the way up the gap. In r²SCAN the clean cell would itself take up charge at that Fermi level, so the neutral line isn't the true reference there. Its record lists other doubts.", "r²SCAN": 1.73, "HSE06": 1.55, "dielectric-dependent r²SCAN hybrid": 1.75}, {"member": "F", "note": "Its charge is −1 at the core and −1 in the perfect crystal. Its Fermi level is 47% of the way up the gap. In r²SCAN the clean cell would itself take up charge at that Fermi level, so the neutral line isn't the true reference there. Its record lists other doubts.", "r²SCAN": 1.38, "HSE06": 1.4, "dielectric-dependent r²SCAN hybrid": 1.43}, {"member": "Ni", "note": "Its Fermi level is 47% of the way up the gap. In r²SCAN the clean cell would itself take up charge at that Fermi level, so the neutral line isn't the true reference there. Its record lists other doubts.", "r²SCAN": 0.64, "HSE06": 0.56, "dielectric-dependent r²SCAN hybrid": 0.64}, {"member": "Cu", "note": "Its charge is −1 at the core and +1 in the perfect crystal. Its Fermi level is 47% of the way up the gap. In r²SCAN the clean cell would itself take up charge at that Fermi level, so the neutral line isn't the true reference there. Its record lists other doubts."}, {"member": "Zn", "note": "Its charge is 0 at the core and +2 in the perfect crystal. Its Fermi level is 47% of the way up the gap. In r²SCAN the clean cell would itself take up charge at that Fermi level, so the neutral line isn't the true reference there. Its record lists other doubts.", "r²SCAN": 1.21, "HSE06": 1.2, "dielectric-dependent r²SCAN hybrid": 1.2}]}]}